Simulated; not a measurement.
{"material": "amorphous In₇₃Hf₂₇ oxide", "family": "amorphous oxide semiconductors", "design": {"base": "In", "second": "Hf", "second_percent": 27, "third": null, "third_percent": 0, "fourth": null, "fourth_percent": 0}, "nominal_atomic_percent": {"Hf": 10.25, "In": 27.7, "O": 62.05}, "method": "One cell of this glass, which learned potentials quenched from the melt and DFT then relaxed. One cell's values scatter about the glass's. Springs kept the hot anions from pairing. So fast a quench leaves more disorder than a real glass has, and the composition may really crystallise or unmix. VASP then calculated the cells in r²SCAN+rVV10 at one k-point, without spin. A cell counts as relaxed if no force is over 0.15 eV/Å. A learned potential proposes how the ions follow a strain or a field, and directions in which it slides are pinned. That can leave one cell's modulus a fifth too high. The moduli are Voigt's averages, an upper bound. Neighbours are counted within 1.32 times the cation's usual distance to its three nearest anions, and their means are over the cations. The mean bond length averages each kind of bond's median. The formation energy is from the elements' crystals and molecules, whose runs had their own cutoff and k-meshes, with no correction. The electrons' responses are plain r²SCAN's. ε∞ is from our DFT code, by perturbation theory on a 3×3×3 mesh, with the cells as VASP had relaxed them. The ions' part of κ is VASP's, with Born charges from a finite field at one k-point. The spectrum is VASP's, of independent electrons on a 3×3×3 mesh, with the empty bands raised by HSE06's shift. Tauc's line is fitted where α is 30,000 to 200,000 per cm, and no gap is given where it ends well below the cells' lowest transitions. The index is at 633 nm, from our DFT code's ε∞, with that spectrum's dispersion.", "check_against_measurements": {"summary": "Against measurements on dense films and bulk glasses of oxides and oxynitrides, this method's mean error, and its root-mean-square error in a change, were: density 1% low and 5% (45 cases); Young's modulus 18% low and 21% (29 cases); index 1% high and 3% (34 cases); dielectric constant κ 3% low and 37% (76 cases); Tauc gap 13% low and 23% (31 cases, and 1 with no value). Over amorphous materials of all sorts, they were 1% high and 2% for 50 bond lengths, and 1% high and 13% for 53 coordination numbers. No formation energy or thermal conductivity was compared. Those cases had ε∞ from VASP's finite field at one k-point, so the index and κ with our DFT code's ε∞ haven't been compared with measurements.", "properties": {"density": {"bar": "met", "least_change_taken_as_resolved": "12%"}, "Young's modulus": {"bar": "missed, with an error in a change of 21% (23% among films), against a bar of 11% and 64% for predicting no change", "least_change_taken_as_resolved": "26%"}, "refractive index": {"bar": "missed, with an error in a change of 4.1% among films, against a bar of 3.5% and 19% for predicting no change", "least_change_taken_as_resolved": "7%"}, "dielectric constant κ": {"bar": "missed, with an error in a change of 37% (45% among films), against a bar of 15% and 90% for predicting no change", "least_change_taken_as_resolved": "57%"}, "mean bond length": {"bar": "missed, with an error in a change of 2.7% among films, against a bar of 2% and 22% for predicting no change", "least_change_taken_as_resolved": "4%"}, "mean coordination number": {"bar": "missed, with an error in a change of 13% (15% among films), against a bar of 10% and 69% for predicting no change", "least_change_taken_as_resolved": "17%"}}}, "atoms_in_the_cell": {"Hf": 10, "In": 28, "O": 62}, "density_g_per_cm3": 7.767, "youngs_modulus_gpa": 111.516, "mean_coordination": 5.789, "mean_bond_length_angstrom": 2.14, "formation_energy_ev_per_atom": -2.352, "static_dielectric_constant": 18.052, "refractive_index": 2.164, "bulk_modulus_gpa": 100.864, "shear_modulus_gpa": 42.378, "electronic_dielectric_constant": 4.479, "hse06_gap_between_levels_at_gamma_ev": 2.855, "failures": [], "structure_from_the_learned_potential": {"cubic_cell_side_angstrom": 10.897, "positions_angstrom": {"Hf": [[2.579, 1.128, 7.302], [7.354, 10.206, 2.635], [7.502, 8.884, 10.516], [6.4, 6.377, 7.103], [4.724, 9.106, 8.907], [1.086, 9.218, 7.885], [9.954, 1.697, 7.173], [3.134, 6.297, 6.918], [9.794, 2.428, 3.11], [4.378, 8.866, 1.564]], "In": [[8.437, 3.683, 9.338], [10.211, 0.395, 10.643], [6.395, 0.996, 7.511], [9.595, 6.751, 8.955], [0.971, 8.436, 0.037], [1.356, 3.325, 1.561], [4.054, 0.879, 3.915], [8.647, 4.62, 5.626], [3.387, 1.043, 10.525], [1.466, 3.579, 5.166], [10.109, 10.423, 5.232], [4.725, 3.837, 5.445], [9.897, 8.214, 2.59], [6.79, 6.682, 3.588], [0.88, 3.609, 9.0], [7.988, 9.068, 7.261], [6.428, 5.898, 10.842], [4.63, 3.958, 1.672], [5.204, 3.569, 8.981], [2.795, 5.978, 10.03], [6.602, 1.08, 0.023], [1.309, 0.319, 2.36], [10.69, 6.946, 5.684], [6.96, 2.095, 4.196], [9.242, 5.454, 1.25], [5.43, 9.145, 5.26], [1.899, 6.454, 2.433], [2.324, 8.884, 4.445]], "O": [[8.975, 8.842, 9.099], [8.873, 9.553, 3.885], [6.499, 7.858, 8.522], [7.785, 4.154, 0.423], [10.135, 4.843, 9.561], [4.572, 4.922, 10.509], [0.942, 10.384, 4.187], [0.707, 10.116, 9.681], [3.625, 7.39, 8.696], [0.07, 6.854, 1.22], [3.716, 9.889, 10.613], [2.947, 5.027, 5.304], [7.163, 7.95, 5.694], [0.626, 0.125, 7.013], [2.038, 1.779, 9.154], [3.212, 2.151, 5.556], [5.605, 7.992, 0.058], [5.027, 2.786, 3.467], [0.112, 9.715, 1.427], [8.479, 0.228, 7.043], [10.71, 1.576, 1.386], [6.943, 2.216, 9.146], [8.859, 3.323, 7.211], [10.029, 1.977, 9.231], [2.741, 7.479, 0.654], [8.791, 6.447, 3.154], [6.571, 5.3, 5.252], [4.734, 7.319, 6.229], [6.275, 10.336, 9.583], [8.292, 10.811, 0.284], [0.681, 7.514, 9.04], [0.94, 2.661, 7.003], [3.254, 10.29, 2.609], [9.755, 1.612, 5.066], [1.75, 4.329, 10.738], [0.65, 7.537, 3.848], [5.771, 10.5, 1.408], [4.986, 2.379, 0.177], [8.124, 1.234, 2.646], [5.786, 9.962, 7.169], [3.416, 7.713, 3.139], [6.844, 5.076, 8.776], [2.958, 10.063, 7.977], [5.9, 8.577, 3.183], [2.633, 1.678, 1.449], [0.957, 2.378, 3.574], [8.316, 6.833, 10.665], [6.26, 2.517, 6.085], [2.107, 5.124, 8.171], [6.121, 0.135, 4.226], [8.752, 6.331, 7.017], [10.453, 4.138, 2.228], [4.775, 4.919, 7.319], [8.325, 3.619, 3.857], [1.782, 7.788, 6.36], [4.413, 1.701, 8.2], [2.777, 4.601, 2.46], [10.735, 4.94, 5.374], [10.202, 8.763, 6.584], [8.058, 8.647, 1.549], [5.851, 5.634, 2.024], [3.618, 10.257, 5.341]]}}, "structure_relaxed_by_dft": {"cubic_cell_side_angstrom": 10.86, "positions_angstrom": {"Hf": [[2.65, 1.098, 7.169], [7.31, 10.185, 2.608], [7.473, 8.833, 10.481], [6.39, 6.362, 7.098], [4.698, 9.062, 8.854], [1.079, 9.204, 7.873], [9.969, 1.707, 7.132], [3.114, 6.29, 6.908], [9.754, 2.437, 3.086], [4.355, 8.776, 1.587]], "In": [[8.417, 3.66, 9.311], [10.14, 0.364, 10.6], [6.417, 1.034, 7.415], [9.599, 6.718, 8.945], [1.027, 8.422, 0.07], [1.363, 3.278, 1.56], [4.019, 0.904, 3.801], [8.605, 4.597, 5.601], [3.3, 0.96, 10.518], [1.484, 3.596, 5.105], [10.017, 10.398, 5.232], [4.723, 3.861, 5.39], [9.853, 8.185, 2.584], [6.764, 6.688, 3.587], [0.904, 3.553, 8.95], [7.979, 9.033, 7.25], [6.408, 5.874, 10.808], [4.609, 3.954, 1.633], [5.159, 3.542, 8.938], [2.761, 5.94, 10.026], [6.536, 1.072, 0.013], [1.254, 0.296, 2.381], [10.624, 6.927, 5.66], [6.938, 2.117, 4.129], [9.206, 5.437, 1.284], [5.392, 9.163, 5.255], [1.886, 6.402, 2.496], [2.321, 8.871, 4.47]], "O": [[8.988, 8.839, 9.101], [8.804, 9.531, 3.867], [6.521, 7.844, 8.521], [7.762, 4.12, 0.434], [10.134, 4.802, 9.52], [4.554, 4.902, 10.478], [0.886, 10.319, 4.195], [0.764, 10.112, 9.68], [3.634, 7.325, 8.716], [0.082, 6.834, 1.219], [3.654, 9.778, 10.586], [2.942, 5.073, 5.26], [7.13, 7.924, 5.672], [0.634, 0.12, 6.976], [2.092, 1.744, 9.058], [3.225, 2.196, 5.449], [5.589, 7.946, 0.075], [5.032, 2.795, 3.394], [0.066, 9.683, 1.416], [8.49, 0.228, 6.995], [10.668, 1.58, 1.355], [6.921, 2.193, 9.105], [8.861, 3.328, 7.197], [10.006, 1.951, 9.19], [2.759, 7.418, 0.723], [8.778, 6.429, 3.201], [6.523, 5.305, 5.237], [4.713, 7.384, 6.303], [6.219, 10.277, 9.577], [8.222, 10.75, 0.32], [0.71, 7.496, 9.039], [0.99, 2.632, 6.932], [3.188, 10.18, 2.621], [9.69, 1.637, 5.034], [1.801, 4.229, 10.691], [0.64, 7.525, 3.851], [5.689, 10.494, 1.422], [4.897, 2.346, 0.114], [8.091, 1.246, 2.596], [5.805, 9.953, 7.147], [3.426, 7.643, 3.21], [6.818, 5.052, 8.75], [2.975, 10.001, 7.94], [5.856, 8.577, 3.181], [2.657, 1.623, 1.517], [0.941, 2.331, 3.563], [8.308, 6.796, 10.635], [6.303, 2.58, 6.022], [2.083, 5.109, 8.143], [6.084, 0.158, 4.205], [8.703, 6.315, 7.011], [10.462, 4.157, 2.247], [4.757, 4.924, 7.287], [8.293, 3.656, 3.797], [1.765, 7.78, 6.364], [4.433, 1.728, 8.013], [2.766, 4.551, 2.482], [10.704, 4.923, 5.377], [10.155, 8.731, 6.583], [7.983, 8.574, 1.563], [5.825, 5.636, 2.022], [3.566, 10.347, 5.358]]}}, "run_times": ["r²SCAN response to a field in our DFT code, 4 runs (100 to 103 atoms): 33 to 38 s each on one H100."]}